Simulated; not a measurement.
{"material": "amorphous SiO₂/largely crystalline HfO₂ with an oxide layer of 75% Rb and 25% U", "family": "dipole layers between amorphous silica and largely crystalline hafnia", "design": {"dopant": "Rb", "codopant": "U", "share": 25}, "added_cations_1e14_per_cm2": {"Rb": 5.44, "U": 1.81}, "method": "Learned potentials made this structure. NEP89 quenched the two films, and PET-MAD relaxed them, and then, with every mass set to 25 u, melted the middle of the stack at 5000 K, held it at 3200 K for 4.5 ps, cooled it to 1400 K in 9 ps and then to 100 K, and relaxed it. r²SCAN at 500 eV (PAW, Γ point, dipole correction) then relaxed it for up to 12 steps, towards 0.12 eV/Å. Atoms tagged 0 stayed where the potentials put them, and those tagged 2 moved as one body. The undoped stacks' and crystalline oxides' values were calculated beforehand in the DFT code, with the same PAW files. A threshold shift is the vacuum step of a blank, which is the same stack with a layer of HfO₂, less this stack's.", "check_against_measurements": "This method missed its check: for six elements, differences between mean shifts were 0.32 V off, where 0.25 was allowed and predicting no change gives 0.44. That supports a large change's direction, and not its size. The other quantities are unchecked. No measured shift was compared for Rb. No measured shift was compared for U.", "limits": "There is no silicon channel, gate metal or fixed charge, and the layer was put at the interface by hand. The potentials have no explicit long-range electrostatics. PET-MAD's energies favour large dipoles more than r²SCAN's do, so it probably exaggerates differences between layers. The slab's free faces can set its gap. The melt's height is fixed by an assumed volume for each oxide, which the added thickness mostly repeats.", "note": "This is one small glass. Its step scatters from glass to glass by 0.6 to 1.2 V, depending on the layer, so only the mean of many is a prediction. A state's shares are as the DFT code divides it among the atoms, and another division would give other shares.", "zero_of_the_shifts": "The blank only adds HfO₂ to HfO₂, which should shift nothing, yet its vacuum step lies 0.26 ± 0.05 V from that of the stack with no layer, for an unknown cause. So the zero of these shifts is unsure by about that much, and those from the blank were mostly more negative than the measured ones.", "threshold_shift_of_all_cells_V": {"mean": -1.321, "standard_error": 0.109, "cells": 113, "mean_from_the_stack_with_no_layer": -1.048}, "r2SCAN": {"vacuum_step_hafnia_less_silica_eV": 0.486, "slab_gap_eV": 1.966, "highest_filled_state_shares": {"O": 0.92, "Si": 0.0, "Hf": 0.04, "Rb": 0.0, "U": 0.04}, "lowest_empty_state_shares": {"O": 0.14, "Si": 0.0, "Hf": 0.01, "Rb": 0.0, "U": 0.85}, "threshold_shift_V": -1.948, "largest_force_left_eV_per_angstrom": 0.142, "dopants": {"Rb": {"effective_coordination_number": 5.33, "oxygen_bond_angstrom": 2.888, "share_of_its_oxygens_on_Si": 0.42, "share_of_its_oxygens_on_Hf": 0.5}, "U": {"effective_coordination_number": 4.75, "oxygen_bond_angstrom": 2.026, "share_of_its_oxygens_on_Si": 0.08, "share_of_its_oxygens_on_Hf": 0.67}}, "Si_O_Si_bridges": 46, "oxygens_on_one_Si": 4, "O_O_bonds": 0}, "structure_from_the_learned_potentials": {"cell_angstrom": [10.5, 10.5, 30.0], "elements": "O Si O O O O O O O O O O O Si Si Si O O Si Si O O O O Si Si O Si Si O Si O Si O O O O Si O Si Si O O O Si O O O O O Si O O O O O O O Si O Si O Si O O Si Si Si Si O O O Hf O O Hf Hf O O O O O O O O O O O O Hf O O O Hf O Hf O O O O O O Hf O Hf O O Hf Hf Hf O O Hf O O O Hf Hf O O O O Hf O Hf Hf O Hf O Hf O Hf O O Hf Hf O O O Hf O O O Hf O O O Rb O O U O O U Rb Rb Rb Rb O O Rb", "tags": "01100111000100001100110111110001100100111000001010010110000111100011001111121122222111212221111211212221112211212222112211212122112221122211121211111111111111111", "positions_angstrom": [[9.02, 7.674, 6.336], [8.027, 7.87, 12.298], [3.472, 7.562, 10.783], [6.569, 7.898, 8.946], [5.704, 0.952, 7.988], [3.164, 9.165, 12.886], [7.302, 6.494, 12.674], [2.484, 1.731, 10.08], [7.184, 9.766, 6.398], [5.627, 4.313, 5.77], [6.888, 3.154, 7.655], [1.259, 3.156, 11.861], [9.786, 10.264, 6.296], [10.114, 6.482, 6.674], [3.222, 9.884, 6.616], [6.782, 3.162, 6.027], [9.458, 7.858, 13.039], [4.819, 0.32, 14.207], [4.653, 4.762, 7.036], [9.652, 3.538, 6.311], [5.704, 6.037, 10.658], [0.967, 7.494, 11.26], [3.261, 10.345, 8.168], [5.877, 2.674, 10.006], [5.928, 5.63, 12.261], [2.122, 6.858, 10.242], [2.174, 9.779, 10.416], [0.401, 7.118, 12.782], [9.175, 4.836, 8.933], [6.327, 1.685, 5.536], [5.993, 0.391, 6.464], [7.202, 10.223, 10.255], [3.382, 9.083, 11.303], [0.166, 2.249, 6.169], [3.303, 5.57, 6.611], [0.235, 5.467, 12.608], [5.41, 5.811, 8.002], [2.508, 6.942, 7.028], [6.216, 1.316, 12.105], [5.61, 2.767, 11.597], [7.714, 8.834, 9.579], [2.224, 7.022, 8.621], [3.272, 8.268, 6.536], [9.987, 6.098, 8.266], [8.67, 9.215, 6.827], [1.891, 0.118, 5.995], [8.429, 7.968, 10.726], [4.352, 3.371, 7.872], [8.881, 6.613, 18.904], [10.084, 5.055, 5.864], [0.534, 0.724, 6.698], [9.912, 4.363, 10.323], [1.067, 7.062, 6.317], [0.353, 1.412, 17.426], [6.418, 4.017, 12.177], [8.748, 9.251, 8.448], [8.274, 3.358, 5.455], [9.363, 3.619, 7.894], [5.638, 2.512, 8.461], [4.021, 2.961, 11.814], [6.252, 10.263, 11.59], [4.819, 5.892, 13.314], [0.703, 4.595, 11.321], [4.597, 10.316, 5.896], [0.81, 0.624, 8.328], [6.348, 6.304, 9.202], [2.603, 2.22, 11.644], [3.291, 0.007, 13.848], [2.168, 0.381, 9.218], [7.698, 5.417, 9.197], [6.997, 9.166, 12.58], [1.934, 5.261, 10.501], [0.238, 7.632, 19.117], [1.769, 9.198, 18.804], [7.276, 8.796, 20.724], [1.872, 0.838, 24.112], [1.434, 8.443, 15.847], [7.1, 6.144, 20.573], [3.62, 7.237, 24.544], [3.62, 10.044, 24.485], [7.119, 10.046, 24.493], [7.122, 1.988, 24.543], [3.621, 4.795, 24.49], [8.354, 1.274, 13.725], [5.335, 9.1, 18.822], [5.858, 3.956, 18.658], [8.861, 4.841, 22.536], [2.167, 6.602, 19.363], [8.87, 7.563, 22.729], [8.87, 0.841, 24.115], [5.369, 10.089, 22.531], [3.59, 8.933, 20.825], [4.923, 6.555, 19.262], [5.232, 0.056, 20.282], [0.059, 8.931, 20.872], [1.871, 6.089, 24.117], [9.019, 9.212, 18.662], [0.475, 7.288, 17.175], [8.86, 10.09, 22.531], [7.114, 3.614, 20.909], [7.119, 4.797, 24.498], [5.37, 4.841, 22.536], [5.372, 0.84, 24.116], [7.481, 10.077, 15.869], [5.433, 4.911, 20.315], [10.378, 9.672, 15.897], [3.621, 1.985, 24.543], [0.122, 3.426, 23.017], [10.489, 2.514, 19.031], [1.772, 4.86, 20.348], [1.868, 4.837, 22.534], [1.244, 7.432, 14.101], [3.623, 8.675, 23.014], [1.872, 2.31, 22.725], [5.371, 7.562, 22.731], [1.868, 10.086, 22.53], [3.526, 7.967, 18.764], [8.872, 5.109, 20.411], [0.119, 10.045, 24.482], [0.122, 7.237, 24.543], [3.446, 0.984, 20.238], [8.729, 1.218, 18.9], [0.122, 8.674, 23.013], [0.244, 0.978, 20.392], [7.121, 3.431, 23.02], [9.216, 0.2, 17.07], [7.122, 7.239, 24.545], [3.622, 3.426, 23.016], [0.071, 3.656, 20.916], [7.092, 2.429, 19.21], [0.123, 1.986, 24.542], [8.87, 6.091, 24.12], [5.373, 2.313, 22.731], [7.092, 0.9, 20.742], [8.915, 10.356, 20.424], [5.372, 6.09, 24.121], [8.871, 2.314, 22.729], [0.12, 4.795, 24.488], [3.232, 7.925, 16.808], [1.912, 10.283, 20.487], [3.622, 4.105, 20.844], [1.871, 7.56, 22.727], [1.556, 3.72, 18.739], [7.12, 8.68, 23.017], [8.874, 3.786, 18.859], [4.793, 9.852, 11.048], [5.965, 2.899, 15.01], [4.618, 5.088, 16.303], [2.393, 10.237, 15.136], [5.652, 1.209, 18.674], [7.035, 7.717, 19.003], [0.103, 6.148, 20.575], [2.528, 1.139, 12.842], [6.888, 1.278, 14.991], [0.406, 1.878, 14.655], [9.223, 1.591, 10.957], [5.43, 8.123, 14.922], [9.034, 5.379, 16.379], [8.308, 1.947, 16.412], [6.799, 7.08, 17.279], [3.286, 1.58, 17.391]]}, "structure_after_r2SCAN": {"cell_angstrom": [10.5, 10.5, 30.0], "elements": "O Si O O O O O O O O O O O Si Si Si O O Si Si O O O O Si Si O Si Si O Si O Si O O O O Si O Si Si O O O Si O O O O O Si O O O O O O O Si O Si O Si O O Si Si Si Si O O O Hf O O Hf Hf O O O O O O O O O O O O Hf O O O Hf O Hf O O O O O O Hf O Hf O O Hf Hf Hf O O Hf O O O Hf Hf O O O O Hf O Hf Hf O Hf O Hf O Hf O O Hf Hf O O O Hf O O O Hf O O O Rb O O U O O U Rb Rb Rb Rb O O Rb", "tags": "01100111000100001100110111110001100100111000001010010110000111100011001111121122222111212221111211212221112211212222112211212122112221122211121211111111111111111", "positions_angstrom": [[9.02, 7.674, 6.336], [7.964, 7.869, 12.295], [3.426, 7.542, 10.788], [6.569, 7.898, 8.946], [5.704, 0.952, 7.988], [3.055, 9.135, 12.852], [7.236, 6.496, 12.666], [2.507, 1.73, 10.056], [7.184, 9.766, 6.398], [5.627, 4.313, 5.77], [6.888, 3.154, 7.655], [1.22, 3.154, 11.822], [9.786, 10.264, 6.296], [10.114, 6.482, 6.674], [3.222, 9.884, 6.616], [6.782, 3.162, 6.027], [9.402, 7.87, 13.007], [4.512, 0.35, 14.243], [4.653, 4.762, 7.036], [9.652, 3.538, 6.311], [5.675, 6.049, 10.633], [0.889, 7.482, 11.199], [3.261, 10.345, 8.168], [5.822, 2.628, 10.017], [5.879, 5.624, 12.227], [2.078, 6.849, 10.234], [2.128, 9.763, 10.388], [0.33, 7.109, 12.732], [9.175, 4.836, 8.933], [6.327, 1.685, 5.536], [5.993, 0.391, 6.464], [7.157, 10.239, 10.223], [3.32, 9.065, 11.286], [0.166, 2.249, 6.169], [3.303, 5.57, 6.611], [0.148, 5.461, 12.558], [5.41, 5.811, 8.002], [2.508, 6.942, 7.028], [6.142, 1.283, 12.118], [5.551, 2.762, 11.612], [7.703, 8.846, 9.575], [2.224, 7.022, 8.621], [3.272, 8.268, 6.536], [9.987, 6.098, 8.266], [8.67, 9.215, 6.827], [1.891, 0.118, 5.995], [8.387, 7.972, 10.727], [4.352, 3.371, 7.872], [8.463, 6.335, 18.591], [10.084, 5.055, 5.864], [0.534, 0.724, 6.698], [9.884, 4.338, 10.31], [1.067, 7.062, 6.317], [-0.277, 1.384, 16.976], [6.39, 4.024, 12.104], [8.748, 9.251, 8.448], [8.274, 3.358, 5.455], [9.363, 3.619, 7.894], [5.638, 2.512, 8.461], [3.967, 2.931, 11.849], [6.188, 10.245, 11.54], [4.721, 5.871, 13.22], [0.669, 4.594, 11.299], [4.597, 10.316, 5.896], [0.81, 0.624, 8.328], [6.348, 6.304, 9.202], [2.549, 2.206, 11.624], [3.021, -0.042, 13.833], [2.168, 0.381, 9.218], [7.698, 5.417, 9.197], [6.932, 9.171, 12.539], [1.902, 5.251, 10.48], [-0.172, 7.322, 18.812], [1.344, 8.921, 18.399], [6.846, 8.546, 20.427], [1.441, 0.553, 23.776], [1.131, 8.321, 15.831], [6.668, 5.889, 20.251], [3.19, 6.952, 24.208], [3.19, 9.759, 24.148], [6.689, 9.761, 24.156], [6.692, 1.702, 24.207], [3.191, 4.509, 24.154], [8.224, 1.781, 13.879], [4.976, 8.779, 18.508], [5.335, 3.634, 18.304], [8.431, 4.556, 22.2], [1.753, 6.332, 19.074], [8.44, 7.277, 22.392], [8.44, 0.555, 23.778], [4.939, 9.804, 22.195], [3.168, 8.626, 20.477], [4.54, 6.24, 18.907], [4.844, -0.245, 19.969], [-0.359, 8.644, 20.512], [1.441, 5.804, 23.781], [8.523, 8.96, 18.314], [0.099, 6.969, 16.87], [8.43, 9.804, 22.194], [6.697, 3.35, 20.526], [6.688, 4.512, 24.162], [4.94, 4.556, 22.199], [4.942, 0.554, 23.78], [7.244, 10.106, 15.406], [5.016, 4.583, 19.988], [10.004, 9.461, 15.788], [3.19, 1.7, 24.206], [-0.309, 3.14, 22.68], [10.052, 2.286, 18.744], [1.351, 4.589, 20.04], [1.438, 4.551, 22.198], [1.198, 7.411, 14.016], [3.192, 8.389, 22.677], [1.441, 2.025, 22.389], [4.941, 7.277, 22.395], [1.438, 9.8, 22.193], [3.156, 7.668, 18.528], [8.436, 4.82, 20.099], [-0.312, 9.759, 24.146], [-0.308, 6.952, 24.206], [3.038, 0.678, 19.933], [8.382, 0.953, 18.682], [-0.309, 8.389, 22.676], [-0.112, 0.694, 20.038], [6.691, 3.145, 22.683], [8.741, -0.004, 16.817], [6.692, 6.953, 24.209], [3.191, 3.14, 22.68], [-0.359, 3.384, 20.588], [6.642, 2.123, 18.719], [-0.308, 1.7, 24.205], [8.439, 5.806, 23.784], [4.943, 2.027, 22.394], [6.658, 0.628, 20.382], [8.478, 10.068, 20.122], [4.942, 5.805, 23.784], [8.441, 2.029, 22.392], [-0.31, 4.51, 24.151], [2.954, 7.693, 16.568], [1.495, 9.993, 20.142], [3.196, 3.817, 20.502], [1.441, 7.274, 22.391], [1.134, 3.476, 18.418], [6.69, 8.394, 22.68], [8.474, 3.557, 18.531], [4.729, 9.837, 11.02], [5.614, 2.976, 14.634], [4.232, 5.04, 15.975], [2.053, 10.18, 15.052], [5.197, 0.853, 18.322], [6.63, 7.408, 18.702], [-0.322, 5.863, 20.261], [2.361, 1.091, 12.764], [6.517, 1.366, 14.806], [0.325, 1.958, 14.549], [9.046, 1.708, 11.276], [5.161, 8.122, 14.851], [8.535, 5.05, 16.078], [7.301, 1.857, 16.673], [6.445, 6.834, 16.932], [2.952, 1.685, 17.252]]}, "run_times": ["melt and quench of 2 cells with the learned potential PET-MAD, 64 runs (161 atoms): 2,244 to 7,553 s each on 4 vCPUs (AMD EPYC, Intel Xeon).", "r²SCAN relaxation, 122 runs (161 atoms): 326 to 2,683 s each on 16 vCPUs (AMD EPYC, Intel Xeon).", "HSE06 single point, 2 runs (161 atoms): 611 to 837 s each on 16 vCPUs (AMD EPYC)."]}